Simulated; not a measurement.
{"formula": "Y3Pt4Ga7", "space_group": "C2/m", "property": "Bader charges", "method": {"name": "r²SCAN, with Bader's analysis of the density", "program": "our DFT code", "known_error": "In our tests on over 100 crystals, our DFT code's and VASP's mean charges of an element differed by 0.01 e in the median, and by about 0.3 e at most, in perchlorates, where our DFT code's match a calculation with all the electrons."}, "notes": ["Sites are numbered by element in the order of the structure's list, and are given only where an element's atoms differ by 0.05 e or more.", "A Bader charge is not an oxidation state: in a salt it's usually smaller, and in an alloy it also counts how the atoms share the space.", "Our own script averages the atoms' charges, and gives any maximum of the density on a bond between two like atoms of a non-metal or metalloid to those atoms.", "Electrons between the atoms, as in an electride, count as an atom's unless the density has a maximum there.", "The values leave out spin–orbit coupling."], "structure": {"cell": {"a": 15.791, "b": 4.242, "c": 9.361, "beta": 125.67}, "sites": [["Y", "2a", 0, 0, 0], ["Y", "4i", 0.3077, 0, 0.3032], ["Pt", "4i", 0.1231, 0, 0.8497], ["Pt", "4i", 0.3429, 0, 0.7172], ["Ga", "2c", 0, 0, 0.5], ["Ga", "4i", 0.154, 0, 0.427], ["Ga", "4i", 0.3208, 0, 0.9654], ["Ga", "4i", 0.4994, 0, 0.2874]], "relaxed_in": "r²SCAN", "starting_structure": "a calculated one from the Alexandria database"}, "values": {"mean_charges_e": {"Y": 1.77, "Pt": -1.62, "Ga": 0.16}, "charges_of_unlike_sites_e": {"Y1": 1.86, "Y2": 1.72, "Pt1": -1.56, "Pt2": -1.67, "Ga1": -0.15, "Ga2": 0.16, "Ga3": 0.31, "Ga4": 0.18}, "mean_basin_volumes_Å3": {"Y": 15.0, "Pt": 24.9, "Ga": 15.7}}, "ground_state": {"method": "r²SCAN", "program": "our DFT code", "energy_above_hull_meV_per_atom": 22, "magnetic_order": "none"}, "run_times": {"this_property": ["Our DFT code, r²SCAN single point with Bader charges (14 atoms, 400 k-points): 28 s on 16 vCPUs (AMD EPYC)."]}}